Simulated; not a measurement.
{"formula": "La3Co2B2N3", "space_group": "I4/mmm", "property": "surface energy and work function", "of": {"face": "(1 1 0)", "terminations": ["2 Co, with La3B2N3 at 1.32 Å beneath it as cut", "La3B2N3, with 2 Co at 1.32 Å beneath it as cut"]}, "method": {"name": "r²SCAN on a slab", "program": "dft", "known_error": "In our r²SCAN tests, work functions were 0.2 eV too low on average and up to 0.7 (37 faces of 16 crystals), and five elements' mean surface energies within 21% of measurement; compounds' are untested."}, "notes": ["The slab has no spin, so any moment that Co would take up at the face is left out.", "The surface stress is rough: in our test on one face of a metal, it went from 0.8 to 1.9 N/m with the mesh and the thickness.", "The cut breaks 18.9 La–La (3.72 to 3.74 Å), 11.4 La–N (2.63 to 2.64 Å), 7.6 Co–B (2.11 Å), 7.6 La–Co (3.00 Å) and 3.8 Co–Co (2.63 Å) bonds per nm², besides 7.6 La–B (2.97 Å) contacts, for the two new faces together.", "The slab's two sides differ, so its energy and stress are their means, and any pair of numbers is in the order of the terminations.", "The slab is bare and stoichiometric. A learned potential (PET-OMat) chose its cut and starting positions, from which r²SCAN relaxed it, with its middle held. A reconstruction may have been missed, and no other thickness was tried.", "The remaining notes are on the crystal's structure and ground state.", "r²SCAN puts the magnetic metals Cr, Fe and Co too low in energy beside many of their compounds, so this crystal's energy above the hull may be too high."], "structure": {"cell": {"a": 3.725, "c": 20.061}, "sites": [["La", "2a", 0, 0, 0], ["La", "4e", 0, 0, 0.3674], ["Co", "4d", 0, 0.5, 0.25], ["B", "4e", 0, 0, 0.2011], ["N", "2b", 0, 0, 0.5], ["N", "4e", 0, 0, 0.1271]], "relaxed_in": "r²SCAN", "starting_structure": "a calculated one from the Alexandria database", "slab": {"atoms": 40, "thickness_A": 10.5, "surface_cell": {"a": 5.27, "b": 10.37, "gamma": 104.7}}}, "values": {"mean_surface_energy_J_per_m2": 1.24, "work_function_eV": [2.92, 1.95], "mean_tensile_surface_stress_averaged_over_directions_N_per_m": 2.0, "outer_atoms_move_out_from_slab_middle_A": [{"Co": -0.31}, {"La": -0.01, "B": -0.2, "N": {"least": -0.16, "greatest": 0.07}}]}, "ground_state": {"method": "r²SCAN", "program": "dft", "energy_above_hull_meV_per_atom": 23, "magnetic_order": "none"}, "notes_on_the_results": {"notes": ["Another cut of this face gives 1.15 J/m²."]}, "run_times": {"this_property": ["The learned potential PET-OMat, first guess at the structure, which DFT may not use (10 atoms): 10 s on 4 vCPUs (Intel Xeon).", "The learned potential PET-OMat, screening and relaxations of candidate slabs, 3 runs (at most 112 atoms): from 2.0 min (1 face) to 6.0 min (13 faces) on 16 vCPUs (AMD EPYC), summing to 10 min.", "r²SCAN relaxation in a fixed cell, 5 runs (cell with vacuum): from 22 s (20 atoms, 100 k-points, 5 steps) to 3.6 min (60 atoms, 20 k-points, 5 steps) on 16 vCPUs (Intel Xeon), summing to 10 min.", "r²SCAN single point, 10 runs: from 29 s (20 atoms, 225 k-points, cell with vacuum) to 3.8 min (80 atoms, 33 k-points, cell with vacuum) on 16 vCPUs (Intel Xeon), summing to 16 min.", "Together these used 9.8 vCPU-hours.", "These runs were for 5 cuts of its faces together."]}}